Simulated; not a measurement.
{"formula": "CuMn(SeO4)2", "space_group": "C2/m", "property": "magnetic ground state among collinear orders", "method": {"name": "r²SCAN+U (U = 1.7 eV on Mn)", "program": "dft", "known_error": "On oxides and halides with a U in our tests, it told rightly whether a magnet has a net moment or is an antiferromagnet in 158 of 184, missed measured ordered moments by 0.3 μB on average, and gave an order to 10 of 11 that really have none. Its competing phases and elements may have used any of our builds. Put on one zero, their energies agreed within 0.13 meV per atom in nine of ten, but about one magnetic run in fifty ended in another state."}, "notes": ["The moments are spins alone, and a site's is that within a sphere whose radius is about 0.4 of its atom's shortest bond.", "A label such as O1 counts that element's sites, in the structure's order.", "r²SCAN binds monovalent Cu in oxides too weakly against divalent Cu and the metal, by about 0.1 eV for each Cu atom in our test against measurement. So it makes Cu₂O unstable against CuO and Cu, though the real one is stable."], "caution": "Some of these results are doubtful; see the notes after them.", "structure": {"cell": {"a": 9.257, "b": 5.411, "c": 6.201, "beta": 96.07}, "sites": [["Cu", "2a", 0, 0, 0], ["Mn", "2c", 0, 0, 0.5], ["Se", "4i", 0.326, 0, 0.3027], ["O", "4i", 0.1433, 0, 0.2419], ["O", "4i", 0.3464, 0, 0.5641], ["O", "8j", 0.1054, 0.2436, 0.788]], "relaxed_in": "r²SCAN+U (U = 1.7 eV on Mn)", "starting_structure": "a calculated one from the Alexandria database"}, "values": {"magnetic_order": "antiferromagnetic", "kind_of_order_is_decided_in_this_method": true, "net_moment_μB_per_formula_unit": 0.0, "site_moments_μB": {"Cu": [0.69, -0.69], "Mn": [4.31, -4.31], "O1": [0.05, -0.05]}, "list_of_orders": [{"order": "the ground state's order (spins opposed in all of the Cu–Mn pairs at 3.09 Å and 2/3 of the Cu–Cu pairs at 5.38 Å)", "energy_meV_per_magnetic_atom": -18.8}, {"order": "spins opposed in half of the Cu–Mn pairs at 3.09 Å and 2/3 of the Cu–Cu pairs at 5.38 Å", "energy_meV_per_magnetic_atom": -15.6}, {"order": "spins opposed in none of the Cu–Mn pairs at 3.09 Å and 2/3 of the Cu–Cu pairs at 5.38 Å", "energy_meV_per_magnetic_atom": -11.9}, {"order": "Cu opposed to Mn (spins opposed in all of the Cu–Mn pairs at 3.09 Å and none of the Cu–Cu pairs at 5.38 Å)", "energy_meV_per_magnetic_atom": -4.0}, {"order": "parallel spins", "energy_meV_per_magnetic_atom": 0}]}, "ground_state": {"method": "r²SCAN+U", "program": "dft", "energy_above_hull_meV_per_atom": 142}, "notes_on_the_results": {"notes": ["By their coarse meshes of k-points, the list's energies can be several meV off.", "The crystal's relaxation began in space group P-3m1 with 12 atoms in the primitive cell, and didn't keep that symmetry.", "Spins are opposed in all of the Cu–Mn pairs at 3.10 Å. The spins form alternating (1 0 −1) layers, 2.7 Å apart.", "This is the lowest state found from ten collinear starts. The list's distances and energies, per Cu or Mn atom, are from rougher runs with fewer k-points, on the structure to which parallel spins first relaxed. With the two compared states relaxed and with the full k-points, this state lies 13.5 meV per Cu or Mn atom below parallel spins. The list leaves out further states, from −1.4 up. In the list, the states at −4.0 and 0 are metals.", "The starting structure's symmetry leaves electrons in a partly filled degenerate level, which this order's lower symmetry splits. Parallel spins weren't found with the same distortion, so the small difference between the two may hold more than a coupling of the spins.", "The crystal has moments on Cu, which has no U, and in our tests on such compounds the gap in r²SCAN+U was typically a third of HSE06's."]}}